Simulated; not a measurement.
{"formula": "CsAgFe2Br8", "space_group": "P-3", "property": "altermagnetism and spin splitting", "method": {"name": "r²SCAN+U+rVV10 (U = 2.5 eV on Fe)", "program": "dft", "known_error": "Its classing of a given order agreed with a second analysis for all 137 antiferromagnets in our tests, so it is as sure as the calculated order and structure."}, "notes": ["These values belong to the calculated collinear order, which may well not be the real one, and another order would have others.", "The remaining notes are on the crystal's structure and ground state.", "In our tests on five chlorides and bromides, the gap in r²SCAN with a U was up to 1.5 eV too narrow.", "r²SCAN+U+rVV10 can choose the wrong magnetic order, or give one to a crystal that really has none."], "values": {"is_altermagnet": false, "largest_spin_moment_within_a_sphere_μB": 3.87}, "structure": {"cell": {"a": 6.727, "c": 9.605}, "sites": [["Cs", "1a", 0, 0, 0], ["Ag", "1b", 0, 0, 0.5], ["Fe", "2d", "1/3", "2/3", 0.2532], ["Br", "2d", "1/3", "2/3", 0.0084], ["Br", "6g", -0.0054, 0.3356, 0.3262]], "relaxed_in": "r²SCAN+U+rVV10 (U = 2.5 eV on Fe)", "starting_structure": "a calculated one from the Alexandria database"}, "ground_state": {"method": "r²SCAN+U+rVV10", "program": "dft", "energy_above_hull_meV_per_atom": 3, "magnetic_order": "antiferromagnetic"}, "notes_on_the_results": {"notes": ["In the calculated order, spins are opposed in 1/3 of the Fe–Fe pairs at 6.13 Å and in 2/3 at 6.23 Å. The real crystal's pattern can be another.", "It isn't an altermagnet, since a translation takes one spin's atoms to the other's, which makes the two spins' bands the same at every k-point. None of the orders that were searched is one."]}}